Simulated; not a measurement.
{"formula": "HfRhPdAu", "space_group": "Pmmm", "property": "optical response and colour of a metal", "method": {"name": "r²SCAN", "program": "dft", "known_error": "In our tests on 21 metals, its reflectance near 633 nm missed the measured one by 4 percentage points in the median, but by 19 to 28 in copper, TiN and AuAl₂, and in an earlier test by 38 in VN."}, "notes": ["The spectrum is that of independent particles, without local fields or spin–orbit coupling. The free electrons' damping isn't calculated, but taken as 0.1 eV. The transitions between bands are smeared by 0.1 eV, and their lifetimes, which would smooth peaks and dips, are left out.", "A reflectance is a flat surface's at normal incidence, and the colour is that of its mirror reflection in daylight. They and ε are means over polarisations. The film is free-standing and has that mean ε, and the sunlight is AM1.5G. The sphere is far smaller than the wavelength, and a value for a range is a mean over photon energy.", "r²SCAN puts the filled d bands of Au too high, so any transitions from them begin too low, in a true metal by some tenths of an eV.", "The lowest plasmon is taken as the first energy at which ε₁ rises through zero with an ε₂ under 2, or under 5 if that zero is sharp. The strongest peak of energy loss can lie far higher. Over 8 eV ε₁ often grazes zero, so the plasmon can be many eV wide, and another zero could have counted. Its energy hasn't been tested against measurement."], "structure": {"cell": {"a": 3.82, "b": 4.001, "c": 4.207}, "sites": [["Hf", "1a", 0, 0, 0], ["Rh", "1f", 0.5, 0.5, 0], ["Pd", "1d", 0.5, 0, 0.5], ["Au", "1g", 0, 0.5, 0.5]], "relaxed_in": "r²SCAN", "starting_structure": "a calculated one from the Alexandria database"}, "values": {"unscreened_plasma_energy_of_free_electrons_eV": 2.52, "polarisation_of_plasmon_and_onset": "none, as they are those of the mean ε", "lowest_plasmon_eV": 12.66, "interband_onset_eV": null, "reflectance_percent": {"450 nm": 64, "550 nm": 61, "633 nm": 58, "650 nm": 57}, "permittivity_at_633_nm": {"ε1": 30, "ε2": 34}, "interband_ε2": {"0.5 eV": 1.1, "0.75 eV": 2.4, "1 eV": 9.2, "1.25 eV": 15, "1.5 eV": 21, "2 eV": 36, "3 eV": 32, "5 eV": 9.0}, "colour_CIELAB": {"L*": 82, "a*": -1, "b*": -3, "C*": 3}, "sunlight_absorbed_by_an_opaque_piece_percent": 44, "daylight_through_a_10_nm_film_percent": 9, "width_of_hyperbolic_range_eV": 0.0, "absorption_of_a_small_sphere_in_water_um2_per_um3": {"400 to 700 nm": 6.3, "700 to 1350 nm": 1.5}, "mean_interband_ε2_from_800_to_2500_nm": 9.9}, "ground_state": {"method": "r²SCAN", "program": "dft", "energy_above_hull_meV_per_atom": 0, "magnetic_order": "none"}, "notes_on_the_results": {"notes": ["The free electrons' plasma energy is 2.52 eV (2.5 along a, 2.5 along b and 2.6 along c). The mean ε₁ first rises through zero at 0.44 eV, but with an ε₂ of 8.3 that is too damped to count as a plasmon. The lowest zero that is sharp, or has little loss, is the plasmon at 12.66 eV.", "Up to 8 eV, the mean ε₂ of the transitions between bands has a local peak of 41 at 2.2 eV. It is already over 1 at 0.3 eV, the lowest energy that is looked at, so no onset is given. A clear window, in which it stays under 1 just above the plasmon, is looked for only where the plasmon lies under 5 eV.", "At 633 nm, depending on the polarisation, it reflects 57% along a, 57% along b and 60% along c, a contrast of 4 points by the unrounded values.", "The absorption of a small sphere of it in water has no strong, clear peak between 0.5 and 5 eV, but rises to 58 μm² per μm³ by 5 eV. The sphere's plasmon needs ε₁ near −3.5 and a small ε₂.", "From 2.33 eV to 2.97 eV, ε₁ is negative for one polarisation and positive for another, and that is the widest of several such stretches. But to count as hyperbolic it has to be larger in size than ε₂ in both, and no such range is 0.05 eV wide. Within that stretch it comes nearest at 2.80 eV, where ε is 13 + 42i along a, −8.6 + 42i along b and −7.6 + 24i along c.", "The remaining notes are on the crystal's structure and ground state.", "Spin–orbit coupling takes the ground state's density of states at the Fermi level from 0.13 to 0.10 per eV per atom."]}, "run_times": {"this_property": ["r²SCAN single point with independent-particle optics (4 atoms, 896 k-points, 448-point k-mesh for the optics, 76 bands, k·p interpolation between the k-points): 52 s on 4 vCPUs (AMD EPYC)."]}}